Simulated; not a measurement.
{"formula": "LiAsSeS", "space_group": "Pm", "property": "spin–orbit splittings at the band edges", "method": {"name": "r²SCAN with spin–orbit coupling", "program": "dft", "known_error": "In our tests on 11 semiconductors with no atom heavier than tellurium, r²SCAN's split-off energies were typically 5% under the measured ones (in Carrier and Wei, arXiv:cond-mat/0403409), while its gaps are usually too narrow, and its spin splittings have had only one test against measurement (Sakano et al., arXiv:1205.3005)."}, "notes": ["The bands, and so the gap, were made self-consistent with spin–orbit coupling, with no atom moved.", "Coordinates of k are in the reciprocal axes of the conventional cell."], "caution": "The crystal's structure or ground state is in some doubt; see the notes after the results.", "values": {"r²SCAN_gap_without_the_coupling_eV": 0.4, "r²SCAN_gap_with_the_coupling_eV": 0.3, "valence_top_at": "near k = (0.51, 0.03, −0.17)", "conduction_bottom_at": "near k = (0.5, 0.04, −0.5)", "valence_spin_splitting_meV": 82, "conduction_spin_splitting_meV": 120}, "structure": {"cell": {"a": 3.928, "b": 3.754, "c": 5.674, "beta": 94.22}, "sites": [["Li", "1a", 0, 0, 0], ["As", "1b", 0.4554, 0.5, 0.5791], ["Se", "1a", 0.0362, 0, 0.4866], ["S", "1b", 0.5116, 0.5, 0.9644]], "relaxed_in": "r²SCAN", "starting_structure": "a guess, made by putting other elements into another crystal's structure, and relaxing or resizing it with learned potentials"}, "ground_state": {"method": "r²SCAN", "program": "dft", "energy_above_hull_meV_per_atom": 0, "magnetic_order": "none"}, "notes_on_the_results": {"notes": ["Without the coupling, neither edge is a threefold level that lies clear of the other bands, so no split-off energy is given.", "Spins at the valence edge: the band's two branches lie 82 meV apart. The edge lies 0.197 Å⁻¹ from the zone-boundary point k = (0.5, 0, 0), where time reversal makes them meet, and 51 meV higher than the band there. Near that point they part by 2αk, with α of 0.72 eV Å along [0 1 0], 0.12 along [3 0 −1], and next to nothing at right angles to both. But the edge lies in a direction in which they part far less, so it has been moved by something else, and no linear coefficient describes it.", "Spins at the conduction edge: the band's two branches lie 116 meV apart. The edge lies 0.070 Å⁻¹ from the zone-boundary point k = (0.5, 0, −0.5), where time reversal makes them meet, and 179 meV lower than the band there. That is more than the splitting, so the edge has been moved by something else, and no linear coefficient describes it. Close to that point the band's branches part by 2αk, with α of 0.93 eV Å along [0 1 0], 0.22 roughly along [3 0 2], and next to nothing at right angles to both, which doesn't count as the edge's.", "The remaining notes are on the crystal's structure and ground state.", "In r²SCAN, a gap as narrow as this crystal's is often half the real one, or less."]}, "run_times": {"this_property": ["r²SCAN+SOC single point with band energies (4 atoms, 168 k-points, with a search for the band edges over many further k-points): 17 s on 16 vCPUs (Intel Xeon)."]}}